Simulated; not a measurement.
{"formula": "Na2CdGe2S6", "space_group": "Cc", "property": "the band gap in LAK, TASK, mTASK or HLE17, semilocal stand-ins for a hybrid", "method": {"name": "a meta-GGA made for gaps, starting from the crystal as relaxed in r²SCAN", "program": "VASP 6.6.1", "settings": {"functional": "mTASK"}, "run_in": "mTASK", "in_general": "Each meta-GGA is self-consistent on the ground state's structure and magnetic order, without spin–orbit coupling. Against measured gaps, our mean signed errors for s–p semiconductors and for insulators over 4.5 eV were: TASK +0.1 and −0.5 eV, mTASK +0.4 and +0.5, LAK −0.2 and −2.4, HLE17 −0.3 and −1.7, and r²SCAN −0.6 and −2.5. All were low for oxides with empty d shells, and TASK averaged −0.7 in oxides and fluorides. VASP gives the levels, and our own scripts find the band edges. Any check in GPAW calls Libxc through a wrapper of our own for LAK and HLE17, and makes some of its PAW files afresh."}, "values": {"band_gap_in_mTASK_in_eV": 3.79, "excess_of_the_least_direct_gap_over_the_band_gap_in_mTASK_in_eV": 0}, "structure": {"cell": {"a": 7.338, "b": 12.692, "c": 11.657, "beta": 98.74}, "sites": [["Na", "4a", 0, 0.0091, 0], ["Na", "4a", 0.109, 0.3001, 0.6366], ["Cd", "4a", 0.1693, 0.2503, 0.2895], ["Ge", "4a", 0.0419, 0.6385, 0.512], ["Ge", "4a", 0.3565, 0.0234, 0.7637], ["S", "4a", 0.0962, 0.0553, 0.2746], ["S", "4a", 0.1125, 0.4327, 0.8468], ["S", "4a", 0.304, 0.3417, 0.1265], ["S", "4a", 0.3497, 0.1864, 0.8159], ["S", "4a", 0.3707, 0.2804, 0.485], ["S", "4a", 0.3908, -0.0012, 0.575]], "relaxed_in": "r²SCAN", "starting_structure": "a measured one from the Crystallography Open Database"}, "notes_on_the_results": {"notes": ["Band gap in mTASK, by VASP, on the structure that r²SCAN gave: 3.79 eV, direct, at Γ.", "Band gap in r²SCAN itself, by our DFT code in the ground state: 2.80 eV, direct, at Γ."]}, "run_times": {"this_calculation": ["VASP, mTASK ground state and band-edge search (22 atoms, 18 k-points): 16 min on 16 vCPUs (Intel Xeon)."]}}